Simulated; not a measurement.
{"formula": "Dy2CuGe4O12", "space_group": "P-1", "property": "dielectric response", "method": {"name": "r²SCAN finite displacements for the vibrations and the Born charges, by forces and Berry phases, and HSE06 perturbation theory for the electronic permittivity, at 0 K, in its magnetic order", "program": "our DFT code", "known_error": "In our tests of this method on magnetic insulators in which HSE06 gave a value, most of them with a U, the electronic permittivity was typically 5% from the measured one (12 crystals, whose mean errors reached 10%), and the static one typically 7% (15, many measured at room temperature, whose mean errors reached 21%), but no tested crystal had 4f in the core."}, "notes": ["Perturbation theory here doesn't take r²SCAN with spin, so the electronic permittivity is HSE06's, on the same structure.", "The indices and the reflectance, at normal incidence, hold well below the gap and above the vibrations, and the polarisability is by Clausius and Mossotti's relation. A single permittivity is a mean over directions, and the single index and the reflectance follow from the mean electronic permittivity. The principal indices are listed lowest first, and the birefringence is their spread.", "Tensors have x along a and y in the plane of a and b, and a Born tensor is that of the atom at its site's listed position, with a row for each direction of the field. An element's sites are numbered in the structure's order.", "The listed frequencies are harmonic, at Γ and transverse, with each degenerate set given once. Stability away from Γ wasn't calculated.", "The remaining notes are on the crystal's structure and ground state.", "Dy is calculated as trivalent, with its 4f electrons held in the core, so their moment and levels are left out. Its PAW file is pslibrary's, regenerated with an added f projector that was set by agreement with VASP.", "r²SCAN can choose the wrong magnetic order, or give one to a crystal that really has none."], "caution": "The crystal's structure or ground state is in some doubt; see the notes after the results.", "values": {"static_permittivity": 8.2, "electronic_permittivity": 3.23, "ionic_permittivity": 4.97, "refractive_index": 1.8, "principal_refractive_indices": [1.756, 1.809, 1.826], "birefringence": 0.071, "reflectance_below_the_gap": 0.081, "electronic_polarisability_Å3_per_formula_unit": 25.5, "static_permittivity_tensor": [[8.39, 0.81, 0.36], [0.81, 8.78, 0.2], [0.36, 0.2, 7.43]], "electronic_permittivity_tensor": [[3.14, -0.09, 0.01], [-0.09, 3.23, -0.03], [0.01, -0.03, 3.32]], "born_charges_e": [{"site": "Dy", "mean": 3.87, "tensor": [[3.61, 0.04, 0.05], [0.08, 4.03, 0.02], [0.19, 0.05, 3.96]]}, {"site": "Cu", "mean": 1.92, "tensor": [[2.06, -0.48, -0.06], [-0.6, 1.52, -0.08], [-0.11, -0.15, 2.19]]}, {"site": "Ge1", "mean": 3.42, "tensor": [[3.08, -0.09, 0.29], [-0.21, 3.71, -0.47], [-0.01, -0.14, 3.47]]}, {"site": "Ge2", "mean": 3.48, "tensor": [[3.35, -0.11, -0.29], [0.13, 3.51, 0.32], [-0.03, 0.09, 3.58]]}, {"site": "O1", "mean": -2.05, "tensor": [[-2.0, -0.34, -0.71], [-0.37, -2.2, 0.17], [-0.61, 0.28, -1.95]]}, {"site": "O2", "mean": -2.12, "tensor": [[-2.2, -0.07, 0.85], [-0.13, -2.08, -0.15], [0.78, -0.29, -2.08]]}, {"site": "O3", "mean": -1.87, "tensor": [[-1.93, 0.61, 0.1], [0.73, -1.84, -0.06], [0.08, -0.11, -1.86]]}, {"site": "O4", "mean": -1.89, "tensor": [[-2.01, 0.76, 0.01], [0.79, -1.74, 0.02], [-0.02, 0.07, -1.92]]}, {"site": "O5", "mean": -1.79, "tensor": [[-1.37, -0.03, -0.03], [-0.05, -1.26, 0.07], [-0.03, 0.08, -2.75]]}, {"site": "O6", "mean": -2.0, "tensor": [[-1.56, -0.53, -0.24], [-0.67, -2.89, 0.11], [-0.28, 0.06, -1.56]]}], "infrared_active_frequencies_cm-1": [87, 129, 137, 148, 183, 198, 213, 226, 231, 246, 259, 273, 284, 314, 327, 390, 416, 450, 490, 545, 559, 735, 759, 771, 804, 857, 879], "permittivity_that_each_adds": [0.01, 0.2, 0.09, 0.21, 0.59, 0.15, 0.11, 0.38, 0.4, 0.17, 0.31, 0.06, 0.13, 0.09, 0.06, 0.15, 0.45, 0.5, 0.07, 0.1, 0.02, 0.2, 0.24, 0.19, 0.0, 0.04, 0.03], "other_optical_frequencies_cm-1": [76, 106, 112, 124, 130, 151, 165, 196, 220, 235, 265, 271, 298, 308, 358, 397, 406, 430, 485, 543, 563, 745, 773, 792, 831, 847, 885], "highest_polar_longitudinal_frequency_cm-1": 905}, "structure": {"cell": {"a": 4.921, "b": 7.199, "c": 7.908, "alpha": 66.46, "beta": 87.18, "gamma": 77.35}, "sites": [["Dy", "2i", 0.0476, 0.7686, 0.4532], ["Cu", "1a", 0, 0, 0], ["Ge", "2i", 0.4203, 0.3826, 0.7951], ["Ge", "2i", 0.461, 0.1665, 0.2229], ["O", "2i", 0.218, 0.4222, 0.6062], ["O", "2i", 0.228, 0.0651, 0.3885], ["O", "2i", 0.2476, 0.0076, 0.7977], ["O", "2i", 0.2525, 0.7736, 0.1918], ["O", "2i", 0.2664, 0.3046, 0.0103], ["O", "2i", 0.4134, 0.6556, 0.7137]], "relaxed_in": "r²SCAN", "starting_structure": "a measured one from the Crystallography Open Database"}, "ground_state": {"method": "r²SCAN", "program": "our DFT code", "energy_above_hull_meV_per_atom": 24, "magnetic_order_without_4f_moments": "ferromagnetic", "kind_of_order_is_decided_in_this_method": false}, "notes_on_the_results": {"notes": ["Of the 4.97 that the ions add to the mean permittivity, 0.59 comes from the vibration at 183 cm⁻¹ (kinetic energy 54% O, 19% Cu, 14% Dy and 13% Ge), 0.50 from that at 450 cm⁻¹ (77% O and 15% Ge) and 0.45 from that at 416 cm⁻¹ (81% O and 15% Ge). The lowest vibration that adds 0.1 or more is at 129 cm⁻¹ (43% Dy, 27% Ge and 26% O), and adds 0.20. The polar vibrations' mean frequency, weighted by what each adds and taken over inverse squares, is 242 cm⁻¹.", "The lowest optical vibration's kinetic energy is 45% Dy, 33% Ge and 22% O, and the highest one's 97% O.", "The structure's symmetry forbids piezoelectricity.", "For comparison, the crystal was relaxed again and calculated wholly in PBEsol, with a U of 7 eV on Cu. Its volume there is 0.4% smaller. Its gap on the k-mesh is then 2.21 eV. That gives a mean electronic permittivity of 3.75 and a static one of 9.16, with the lowest vibration at 77 cm⁻¹. That relaxation, and any run in PBEsol with phonons or Berry phases, count in this record's times, but not in its values.", "The remaining notes are on the crystal's structure and ground state.", "The magnetic order is undecided, since the lowest states are too close to rank with confidence.", "The gap depends on the order: in r²SCAN and on the same k-points, another state, with opposed spins and no net moment, has a gap that is 0.08 eV wider.", "Without a U, the gap in r²SCAN of a compound with moments on an open d shell can be several times too narrow."]}, "run_times": {"this_property": ["Our DFT code, r²SCAN finite-difference Γ-point phonons with their ground state (19 atoms, 72 k-points, spin-polarised): 29 min on 16 vCPUs (Intel Xeon).", "Our DFT code, r²SCAN single point with Berry-phase polarisation, 58 runs (19 atoms, 96 k-points, spin-polarised): 19 to 84 s each on 16 vCPUs, summing to 45 min.", "Our DFT code, HSE06 single point (19 atoms, 24 k-points, spin-polarised): 4.2 min on 16 vCPUs (Intel Xeon).", "Our DFT code, HSE06 DFPT permittivity and Born charges with their ground state (19 atoms, 24 k-points, spin-polarised): 19 min on 32 vCPUs (Intel Xeon).", "Our DFT code, PBEsol+U single point, 4 runs (19 atoms, spin-polarised): from 18 s (24 k-points, light settings) to 56 s (45 k-points) on 4 vCPUs, summing to 2.3 min.", "Our DFT code, PBEsol+U single point (19 atoms, 160 k-points, spin-polarised): 33 s on 16 vCPUs (Intel Xeon).", "Our DFT code, PBEsol+U search for the lowest filling of the orbitals, 2 runs (19 atoms, 12 k-points, spin-polarised, light settings): 10 to 11 s each on 4 vCPUs.", "Our DFT code, PBEsol+U relaxation (19 atoms, 45 k-points, spin-polarised, 9 steps): 2.6 min on 16 vCPUs (Intel Xeon).", "Our DFT code, PBEsol+U single point with band energies, 3 runs (19 atoms, 160 k-points, spin-polarised): from 32 s (bands at 66 k-points) to 46 s (bands at 30 k-points) on 16 vCPUs (Intel Xeon), summing to 2.1 min.", "Our DFT code, PBEsol+U DFPT Γ-point phonons, permittivity and Born charges with their ground state (19 atoms, 72 k-points, 288-point k-mesh for the field's response in a reduced basis, spin-polarised): 11 min on 32 vCPUs (Intel Xeon).", "Together these used 38 vCPU-hours."]}}